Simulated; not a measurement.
{"formula": "IrAs3", "space_group": "Im-3", "property": "point defect", "of": {"defect": "Te on As's site"}, "method": {"name": "r²SCAN supercell at one k-point, searched from several starting structures in PBEsol, corrected for its size, and set against HSE06's band edges", "program": "VASP 6.6.1, with our DFT code for the band edges and the permittivity, and pydefect 0.10.1 for the correction", "known_error": "Twenty donors' levels were 0.15 eV from measured ones on average, but the seven deeper than 0.1 eV were 0.4 off and the worst 1.4; formation energies were 0.5 eV off for Schottky and Frenkel pairs, nearly all in halides, and a like calculation of neutral oxygen vacancies was 0.8 eV off."}, "notes": ["Charges from +1 to −1 were calculated, in a supercell of 64 atoms whose images lie 12.0 Å apart. There, at one mean-value k-point, away from Γ, VASP relaxed twelve defect structures with PBEsol, and then, with r²SCAN, the best at each charge that the defect held. A relaxation stops, often at its first step in the second functional, once it is predicted to gain under 4 meV more in the first or 8 meV in the second, and that gain is counted. One that runs out of steps may have up to 50 meV left. The size correction (after Kumagai and Oba) uses a static permittivity of 18.9, from our DFT code's perturbation theory with r²SCAN. That functional gives this crystal a direct gap of only 0.39 eV, so the permittivity is a rough one, from a coarse k-mesh that avoids the points of high symmetry.", "Only the nearest neighbours are listed, so longer bonds may be left out."], "caution": "The crystal's structure or ground state is in some doubt; see the notes after the results.", "values": {"host_band_gap_eV": 0.75, "stable_charges": [1, -1], "further_charges_may_be_stable": true, "transition_levels": [{"charges": "+1/-1", "above_valence_band_eV": 0.25, "below_conduction_band_eV": 0.5}], "formation_energy_with_fermi_level_at_valence_band_top_eV": {"+1": 0.92, "0": 1.25, "-1": 1.43}, "formation_energy_with_fermi_level_in_mid_gap_eV": 1.05, "growth_for_these_energies": {"favours_the_defect": "most", "chemical_potentials_from_elements_at_0_K_eV": {"Te": 0.0, "As": -0.24}, "in_equilibrium_with": ["elemental Te", "solid IrAsTe from the Materials Project"]}, "capture_of_a_carrier": {"charge_before": 1, "captures": "electron", "zero_phonon_line_eV": 0.42, "relaxation_energy_eV": 0.17, "mean_phonon_energy_meV": 19, "huang_rhys_factor": 9.0, "classical_barrier_to_nonradiative_capture_eV": 0.09, "emission_peak_if_radiative_eV": 0.25, "emission_width_at_300_K_eV": 0.23}}, "structure": {"cell": {"a": 8.514}, "sites": [["Ir", "8c", 0.25, 0.25, 0.25], ["As", "24g", 0, 0.1451, 0.3479]], "relaxed_in": "r²SCAN", "starting_structure": "a measured one from the Crystallography Open Database"}, "ground_state": {"method": "r²SCAN", "program": "our DFT code", "energy_above_hull_meV_per_atom": 0, "magnetic_order": "none"}, "notes_on_the_results": {"notes": ["Aligned by the mean electrostatic potential, HSE06's valence-band top lies 0.13 eV below r²SCAN's, and its conduction-band bottom 0.25 eV above r²SCAN's, whose gap is 0.37 eV with the supercell's settings. These values leave out spin–orbit coupling, which widens the ground state's gap by 0.03 eV. Unless it is said below, a deep level stays put while those edges move, so its depth changes by that edge's shift.", "The level (+1/−1) takes more than one electron at once, but there the charge 0 lies 0.07 eV higher, so near that a negative U isn't shown.", "At a charge of +1, it has 2 Ir at 2.54 Å and 2 As at 2.59 to 2.73 Å, where As had 2 Ir at 2.45 Å and 2 As at 2.47 to 2.59 Å. At a charge of −1, it has 1 As at 2.56 Å and 2 Ir at 2.57 Å, where As had 2 Ir at 2.45 Å and 2 As at 2.47 to 2.59 Å (of which 1 As is now 3.56 Å away), and one As atom has moved 1.1 Å away from the defect's site.", "At a charge of +1 the defect can capture an electron from the conduction-band bottom, which frees 0.42 eV. The atoms then move, by 1.9 amu^½ Å in mass-weighted distance, and give 0.17 eV to phonons, so the emission peaks at 0.25 eV. Of that relaxation, 0.02 eV is the correction for the cell's size, mostly for the ions' polarisation beyond it. The motion and its forces are only those within the cell. By the forces that set off that motion, the phonons' mean energy is 19 meV, and so the Huang–Rhys factor is 9.0. That makes the band 0.14 eV wide at half its height in the cold, and 0.23 eV at 300 K. The two states' parabolas cross 0.09 eV up, which is the classical barrier to capture without light. Any error in HSE06's gap passes into these energies. This capture is at the level (+1/0), 0.33 eV above the valence-band top and 0.42 eV below the conduction-band bottom. That isn't among the levels above, since the state at a charge of 0 misses being stable by 0.07 eV where it comes nearest. In that state, with one unpaired electron and 36% of the atoms' spin on one As and one Te, it has 2 Ir at 2.55 Å and 2 As at 2.56 to 2.92 Å, where As had 2 Ir at 2.45 Å and 2 As at 2.47 to 2.59 Å. Stiff modes rule the phonons' mean energy, so the Huang–Rhys factor is a lower bound. In our tests in GaN, this method's emission peaks were 0.15 to 0.9 eV too low.", "The remaining notes are on the crystal's structure and ground state.", "In r²SCAN, a gap as narrow as this crystal's is often half the real one, or less."]}, "run_times": {"this_property": ["Our DFT code, r²SCAN single point (16 atoms, 3×3×3 k-mesh): 6 s on 4 vCPUs (AMD EPYC).", "Our DFT code, HSE06 single point (16 atoms, 4×4×4 k-mesh): 39 s on 16 vCPUs (AMD EPYC).", "Our DFT code, r²SCAN single point with band energies (16 atoms, 4×4×4 k-mesh, bands at 4 k-points): 13 s on 4 vCPUs (AMD EPYC).", "Our DFT code, r²SCAN DFPT permittivity and Born charges with their ground state (16 atoms, 3×3×3 k-mesh): 4.1 min on 16 vCPUs (AMD EPYC).", "Our DFT code, r²SCAN DFPT Γ-point phonons with their ground state (16 atoms, 3×3×3 k-mesh): 8.6 min on 16 vCPUs (AMD EPYC).", "pydefect, finite-size charge corrections, 12 runs: 2 s each on 4 vCPUs (Intel Xeon), summing to 24 s.", "Its runs, timed or not, include those on the perfect crystal, and any on an element, but not those behind its hull of competing phases."]}}